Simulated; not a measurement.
{"formula": "RbCeSiS4", "space_group": "P2_1", "property": "relaxed structure and formation energy", "method": {"name": "r²SCAN+rVV10", "program": "dft", "known_error": "On compounds with a large volume per atom in our tests, it missed measured formation enthalpies by 0.06 eV per atom and volumes by 1.7% on average. Its competing phases and elements may have used any of our builds. Put on one zero, their energies agreed within 0.13 meV per atom in nine of ten, but about one magnetic run in fifty ended in another state."}, "notes": ["A learned potential took the relaxation's first steps, and DFT finished it. No distortion of lower symmetry was looked for, except any that an order of spins or orbitals brings, so the crystal may be unstable against one.", "The hull is built from a list of measured and predicted phases of these elements, in the same method. Most of those were relaxed by a learned potential and then loosely by DFT, which in a few left the potential's cell as it was.", "A label such as S1 counts that element's sites, in the structure's order.", "The formation energy is relative to bcc Rb, fcc Ce, diamond Si and orthorhombic S₈.", "r²SCAN leaves the 4f electron of trivalent Ce at the Fermi level, which can make an insulator a metal. A partly filled 4f shell has several states in r²SCAN, and a calculation can end in one that is up to 0.1 eV per atom above the lowest.", "r²SCAN+rVV10 can choose the wrong magnetic order, or give one to a crystal that really has none.", "The moment on Ce is the spin alone, without the orbital moment, which opposes the spin and is usually larger."], "caution": "Some of these results are doubtful; see the notes after them.", "structure": {"cell": {"a": 6.518, "b": 6.662, "c": 8.924, "beta": 108.34}, "sites": [["Rb", "2a", 0.2238, 0, 0.433], ["Ce", "2a", 0.2658, 0.0201, 0.9484], ["Si", "2a", 0.2924, 0.4896, 0.1812], ["S", "2a", 0.1005, 0.4924, 0.3313], ["S", "2a", 0.0996, 0.4542, 0.9403], ["S", "2a", 0.4867, 0.7521, 0.2116], ["S", "2a", 0.4793, 0.7516, 0.7746]], "relaxed_in": "r²SCAN+rVV10", "before_relaxation": {"source": "a guess, made by putting other elements into another crystal's structure, and relaxing or resizing it with learned potentials", "space_group": "P2_1", "cell": {"a": 6.565, "b": 6.718, "c": 9.026, "beta": 107.28}, "sites": [["Rb", "2a", 0.2246, 0, 0.4335], ["Ce", "2a", 0.2681, 0.024, 0.951], ["Si", "2a", 0.2855, 0.492, 0.1764], ["S", "2a", 0.0911, 0.4924, 0.324], ["S", "2a", 0.0987, 0.4543, 0.941], ["S", "2a", 0.4766, 0.7531, 0.2057], ["S", "2a", 0.4865, 0.7579, 0.7786]]}}, "values": {"formation_energy_eV_per_atom": -1.67, "energy_above_hull_meV_per_atom": 0, "cohesive_energy_eV_per_atom": 4.86, "band_gap_eV": 0.95, "gap_is_direct": true, "least_direct_gap_eV": 0.95, "density_g_per_cm3": 3.45, "volume_Å3_per_atom": 26.27, "magnetic_order": "ferromagnetic", "kind_of_order_is_decided_in_this_method": false, "net_moment_μB_per_formula_unit": 1.0, "dimensions_of_bonding": 3, "is_polar": true, "nearest_neighbours_Å": {"Si–S": 2.1, "Ce–S": 2.87, "Rb–S": 3.35}, "neighbours": {"Rb": "8 S at 3.35 to 3.56 Å [1 more S at 4.24 Å]", "Ce": "7 S at 2.87 to 3.08 Å [2 more S at 3.92 to 3.96 Å]", "Si": "4 S (1 at 2.10, 1 at 2.12 and 2 at 2.13 Å) [SiS₄ tetrahedron, angles 104 to 114°]", "S1": "1 Si at 2.10 Å, 1 Ce at 2.87 Å and 3 Rb (1 at 3.42, 1 at 3.43 and 1 at 3.53 Å)", "S2": "1 Si at 2.13 Å, 2 Ce at 2.89 and 3.08 Å and 1 Rb at 3.35 Å", "S3 and S4": "1 Si at 2.12 to 2.13 Å, 2 Ce at 2.91 to 2.98 Å and 2 Rb at 3.41 to 3.56 Å"}, "shortest_distances_of_other_pairs_Å": {"Ce–Si": 3.43, "Rb–Si": 3.87}, "lowest_mixture_of_other_formulas": [{"formula": "Rb2Si2S5", "space_group": "C2/c", "share_of_atoms": 0.643, "formation_energy_eV_per_atom": -1.181, "structure_is_by_analogy": true}, {"formula": "Ce2S3", "space_group": "Pnma", "share_of_atoms": 0.357, "formation_energy_eV_per_atom": -2.417, "structure_is_from": "the Materials Project"}], "energy_above_that_mixture_meV_per_atom": -48}, "measured": ["Measured on RbCeSiS4 (orthorhombic): density 3.434 g/cm³ (single crystal, calculated from X-ray cell)."], "notes_on_the_results": {"notes": ["Through its 7 S, Ce shares edges with 2 Ce and 3 Si, and corners with 2 Ce and 1 Si. Through its 4 S, Si shares edges with 3 Ce, and a corner with 1 Ce. That count leaves out Rb.", "Another structure of this formula, one built by analogy with a form of RbLaSiS₄, in space group Pnma, lies 5 meV per atom above the crystal, which counts as a tie, and has nearly the same volume.", "The relaxed crystal is itself among the listed phases, one built by analogy with a form of KCeSiS₄.", "The magnetic order is undecided, since the lowest states are too close to rank with confidence.", "The band gap is direct, at a point near k = (0.11, 0, −0.06). Both edges of the gap belong to the majority spin. The valence bands are as high at the zone-boundary point k = (0.5, 0, −0.5), to within 0.01 eV. Here k is in the reciprocal axes of the conventional cell.", "Beside the open 4f shell of trivalent Ce, the gap in r²SCAN+rVV10 usually opens at the 4f levels, and one of this size was typically a third of HSE06's in our tests."]}, "run_times": {"relaxation_and_ground_state": ["The learned potential PET-MAD, first guess at the structure, which DFT may not use (14 atoms): 12 s on 4 vCPUs (AMD EPYC).", "r²SCAN+rVV10 single point (14 atoms, 24 k-points, spin-polarised): 12 min on 4 vCPUs (Intel Xeon).", "r²SCAN+rVV10 single point, 14 runs (spin-polarised): from 20 s (14 atoms, 48 k-points, light settings) to 9.3 min (14 atoms, 128 k-points) on 16 vCPUs, summing to 47 min.", "r²SCAN+rVV10 relaxation, with its SCF unconverged (14 atoms, 54 k-points, spin-polarised): 2.9 min on 16 vCPUs (Intel Xeon).", "r²SCAN+rVV10 relaxation (14 atoms, 54 k-points, spin-polarised, 8 steps): 4.8 min on 16 vCPUs (AMD EPYC).", "r²SCAN+rVV10 single point (14 atoms, 36 k-points, light settings): 22 s on 4 vCPUs (Intel Xeon).", "r²SCAN+rVV10 single point, 3 runs (spin-polarised, light settings): from 28 s (28 atoms, 18 k-points) to 42 s (28 atoms, 20 k-points) on 16 vCPUs (Intel Xeon), summing to 1.7 min.", "r²SCAN+rVV10 single point with band energies, 2 runs (14 atoms, 120 k-points, spin-polarised): 2.2 min (bands at 46 k-points) and 7.8 min (bands at 130 k-points) on 16 vCPUs.", "Together these used 18 vCPU-hours."]}}